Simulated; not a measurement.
{"formula": "C24H46Cl2P2Pt", "space_group": "P-1", "property": "relaxed structure and formation energy", "method": {"name": "r²SCAN+rVV10", "program": "dft", "known_error": "On molecular and organic crystals with hydrogen in our tests, none with a Hubbard U, it put 14 formation energies 0.1 eV per atom below their measured enthalpies, and made volumes 5% too small, on average. Its competing phases and elements may have used any of our builds. Put on one zero, their energies agreed within 0.13 meV per atom in nine of ten, but about one magnetic run in fifty ended in another state."}, "notes": ["The values with spin–orbit coupling rest on a further run, with no atom moved. All the others leave it out.", "The hull is built from a list of measured and predicted phases of these elements, in the same method. Most of those were relaxed by a learned potential and then loosely by DFT, which in a few left the potential's cell as it was.", "In our tests the cohesive energies of 22 transition metals missed by 0.4 eV per atom on average, and a compound carries its elements' errors in proportion.", "The formation energy leaves out zero-point energy, which matters with so much hydrogen.", "The cohesive energy is relative to free atoms, and not to free molecules.", "An organic compound can lie far above the hull and still keep, since its bonds change only over high barriers.", "The groups are judged by their atoms' distances, and leave out bonds to metals.", "A label such as C1 counts that element's sites, in the structure's order.", "Our list of phases has no other structure of this formula, so none was compared.", "In a crystal of molecules, the gap in r²SCAN+rVV10 was typically 35 to 45% narrower than by G₀W₀ in our tests.", "With spin–orbit coupling a gap in r²SCAN+rVV10 is usually too narrow, so it needn't be nearer the real one than the gap without."], "structure": {"cell": {"a": 8.15, "b": 9.147, "c": 9.2, "alpha": 85.64, "beta": 65.56, "gamma": 87.02}, "sites": [["Pt", "1a", 0, 0, 0], ["C", "2i", 0.0086, 0.3428, 0.8024], ["C", "2i", 0.0193, 0.7876, 0.4273], ["C", "2i", 0.104, 0.2657, 0.6451], ["C", "2i", 0.0958, 0.5145, 0.2064], ["C", "2i", 0.1849, 0.8711, 0.3094], ["C", "2i", 0.2509, 0.6889, 0.8676], ["C", "2i", 0.257, 0.5275, 0.2494], ["C", "2i", 0.2956, 0.8028, 0.1479], ["C", "2i", 0.3384, 0.7821, 0.7105], ["C", "2i", 0.3853, 0.6529, 0.1602], ["C", "2i", 0.4089, 0.6803, 0.5727], ["C", "2i", 0.4881, 0.8767, 0.7085], ["P", "2i", 0.1423, 0.7896, 0.0493], ["H", "2i", 0.0017, 0.4365, 0.2937], ["H", "2i", 0.0602, 0.1404, 0.4771], ["H", "2i", 0.0613, 0.6949, 0.4867], ["H", "2i", 0.1113, 0.3667, 0.8446], ["H", "2i", 0.1428, 0.9813, 0.2821], ["H", "2i", 0.1417, 0.4633, 0.0919], ["H", "2i", 0.1416, 0.6266, 0.8639], ["H", "2i", 0.1815, 0.1722, 0.6683], ["H", "2i", 0.2025, 0.3402, 0.5574], ["H", "2i", 0.2088, 0.5373, 0.378], ["H", "2i", 0.2329, 0.8551, 0.6981], ["H", "2i", 0.2758, 0.8849, 0.3675], ["H", "2i", 0.3, 0.6185, 0.5683], ["H", "2i", 0.3332, 0.4234, 0.2257], ["H", "2i", 0.3492, 0.6086, 0.8802], ["H", "2i", 0.4018, 0.8794, 0.076], ["H", "2i", 0.4087, 0.1898, 0.2682], ["H", "2i", 0.4358, 0.9589, 0.7979], ["H", "2i", 0.4739, 0.6226, 0.0391], ["H", "2i", 0.4759, 0.7414, 0.4576], ["H", "2i", 0.4761, 0.6674, 0.2184], ["H", "2i", 0.445, 0.0655, 0.4087], ["H", "2i", 0.5069, 0.6007, 0.587], ["Cl", "2i", 0.2073, 0.1526, 0.0214]], "relaxed_in": "r²SCAN+rVV10", "before_relaxation": {"source": "a measured one from the Crystallography Open Database", "space_group": "P-1", "cell": {"a": 8.358, "b": 9.177, "c": 9.369, "alpha": 85.46, "beta": 65.17, "gamma": 86.87}, "sites": [["Pt", "1a", 0, 0, 0], ["C", "2i", 0.004, 0.3427, 0.8044], ["C", "2i", 0.0189, 0.7902, 0.4216], ["C", "2i", 0.1001, 0.2655, 0.6489], ["C", "2i", 0.1007, 0.5159, 0.2061], ["C", "2i", 0.1799, 0.8757, 0.304], ["C", "2i", 0.2492, 0.6912, 0.869], ["C", "2i", 0.2587, 0.5323, 0.2468], ["C", "2i", 0.2903, 0.8076, 0.1446], ["C", "2i", 0.337, 0.7854, 0.7143], ["C", "2i", 0.3818, 0.6591, 0.1575], ["C", "2i", 0.4038, 0.6853, 0.5764], ["C", "2i", 0.4862, 0.876, 0.7113], ["P", "2i", 0.1414, 0.7909, 0.0485], ["H", "2i", 0.0198, 0.4484, 0.285], ["H", "2i", 0.0514, 0.1471, 0.4945], ["H", "2i", 0.0605, 0.7071, 0.4684], ["H", "2i", 0.0932, 0.3683, 0.8398], ["H", "2i", 0.1389, 0.9722, 0.282], ["H", "2i", 0.1434, 0.4715, 0.1058], ["H", "2i", 0.162, 0.6316, 0.8599], ["H", "2i", 0.1684, 0.1832, 0.6674], ["H", "2i", 0.1825, 0.3332, 0.5716], ["H", "2i", 0.214, 0.5452, 0.3589], ["H", "2i", 0.2453, 0.8541, 0.7031], ["H", "2i", 0.2574, 0.8886, 0.3551], ["H", "2i", 0.3068, 0.6332, 0.5774], ["H", "2i", 0.3279, 0.4418, 0.2262], ["H", "2i", 0.3382, 0.6254, 0.8809], ["H", "2i", 0.3819, 0.8767, 0.0793], ["H", "2i", 0.4279, 0.1876, 0.2711], ["H", "2i", 0.4395, 0.9441, 0.7925], ["H", "2i", 0.456, 0.6306, 0.0518], ["H", "2i", 0.4565, 0.7433, 0.4789], ["H", "2i", 0.4584, 0.6728, 0.2093], ["H", "2i", 0.4591, 0.0716, 0.3895], ["H", "2i", 0.4901, 0.6168, 0.5865], ["Cl", "2i", 0.2064, 0.152, 0.0108]]}}, "values": {"formation_energy_eV_per_atom": -0.2, "energy_above_hull_meV_per_atom": 54, "cohesive_energy_eV_per_atom": 4.31, "band_gap_eV": 3.38, "gap_is_direct": true, "least_direct_gap_eV": 3.38, "density_g_per_cm3": 1.77, "volume_Å3_per_atom": 8.3, "magnetic_order": "none", "formation_energy_with_spin_orbit_eV_per_atom": -0.199, "band_gap_with_spin_orbit_eV": 3.23, "least_direct_gap_with_spin_orbit_eV": 3.23, "covalent_groups_of_non_metals_per_formula_unit": {"C12H23P": 2}, "dimensions_of_bonding": 0, "is_polar": false, "nearest_neighbours_Å": {"C–H": 1.09, "C–P": 1.83, "Pt–P": 2.31, "Pt–Cl": 2.32}, "neighbours": {"Pt": "2 P at 2.31 Å and 2 Cl at 2.32 Å [PtP₂Cl₂ square, angles 87 to 93°]", "C1 and C8": "1 H at 1.09 Å, 2 C at 1.54 Å (C–C–C 115 to 116°) and 1 P at 1.83 to 1.84 Å", "C2, C3, C4, C5, C7 and C10": "2 H at 1.09 to 1.10 Å (105 to 106° apart) and 2 C at 1.53 to 1.54 Å (C–C–C 115 to 117°)", "C6": "2 H at 1.09 and 1.10 Å (107° apart), 1 C at 1.53 Å and 1 P at 1.83 Å (C–C–P 116°)", "C9": "1 H at 1.10 Å and 3 C at 1.53 Å", "C11 and C12": "3 H at 1.09 to 1.10 Å and 1 C at 1.53 Å", "P": "3 C (2 at 1.83 and 1 at 1.84 Å) and 1 Pt at 2.31 Å", "H1, H2, H3, H4, H5, H6, H7, H8, H9, H10, H11, H12, H13, H14, H15, H16, H17, H18, H19, H20, H21, H22 and H23": "1 C at 1.09 to 1.10 Å", "Cl": "1 Pt at 2.32 Å"}, "lowest_mixture_of_other_formulas": [{"formula": "CH4", "space_group": "I-43m", "share_of_atoms": 0.733, "formation_energy_eV_per_atom": -0.258, "structure_is_from": "the Materials Project"}, {"formula": "C", "share_of_atoms": 0.173}, {"formula": "HCl", "space_group": "Cmc2_1", "share_of_atoms": 0.053, "formation_energy_eV_per_atom": -0.632, "structure_is_from": "the Materials Project"}, {"formula": "PtP2", "space_group": "Pa-3", "share_of_atoms": 0.04, "formation_energy_eV_per_atom": -0.797, "structure_is_from": "the Materials Project"}], "energy_above_that_mixture_meV_per_atom": 54}, "measured": ["Measured at 100 K: a = 8.358 Å, b = 9.177 Å, c = 9.369 Å, α = 85.46°, β = 65.17° and γ = 86.87° (Lister et al., Organometallics, 2014; COD 4082494). The relaxed volume is 4.2% smaller. In the measured cell, the relaxed fractional coordinates put every atom but H within 0.11 Å of its measured place, and every H within 0.23 Å. A measured place of H is often rough, above all where it was found with X-rays, which hardly see H and put it too near the atom that it is bonded to."], "notes_on_the_results": {"notes": ["DFT reaches this structure both by itself and after a learned potential has taken the relaxation's first steps. No distortion of lower symmetry was looked for, except any that an order of spins or orbitals brings, so the crystal may be unstable against one.", "The strongest bonds, judged by their lengths, form separate PtC₂₄P₂H₄₆Cl₂ groups, and the shortest contact between those is H–H at 2.15 Å. Between atoms other than H it is C–Cl at 3.54 Å.", "The formation energy is relative to fcc Pt, graphite, black P (measured enthalpies usually start from red P or else from white P, which lies higher), H₂ molecules and Cl₂ molecules.", "No moments survive from a start with parallel spins.", "The band gap is direct, at a point near k = (0.2, −0.17, 0.21). The valence bands are as high at Γ, to within 0.01 eV. Here k is in the reciprocal axes of the conventional cell."]}, "run_times": {"relaxation_and_ground_state": ["The learned potential PET-MAD, first guess at the structure, which DFT may not use (75 atoms): 51 s on 4 vCPUs (AMD EPYC).", "r²SCAN+rVV10 single point, 3 runs (75 atoms): from 9 s (12 k-points) to 18 s (3×3×3 k-mesh, spin-polarised) on 16 vCPUs, summing to 45 s.", "r²SCAN+rVV10 relaxation, 4 runs (75 atoms): from 15 s (12 k-points, 5 steps) to 29 s (18 k-points, 10 steps) on 16 vCPUs, summing to 82 s.", "r²SCAN+rVV10 single point with band energies, 2 runs (75 atoms, 3×3×3 k-mesh): 17 s (bands at 23 k-points) and 28 s (bands at 107 k-points) on 16 vCPUs (AMD EPYC).", "r²SCAN+rVV10+SOC single point with band energies, 2 runs (75 atoms, 12 k-points): 25 s (bands at 12 k-points) and 32 s (with a search for the band edges over many further k-points) on 16 vCPUs.", "Together these used 64 vCPU-minutes."]}}